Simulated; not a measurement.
{"formula": "K2CrP2S7", "space_group": "C2/m", "property": "refractive index and optical absorption", "method": {"name": "r²SCAN+rVV10 by independent particles, moved to HSE06's gap, without excitons, local fields, phonons or spin–orbit coupling", "program": "dft", "known_error": "We have no test on magnets, and in our tests on 54 other crystals with direct gaps over 1.2 eV, it missed the refractive index measured below the gap by 3% on average."}, "notes": ["In a magnet one shift for all transitions is crude, and those within an ion's own shell, which colour many such crystals, are missing.", "HSE06 can open a false gap in a magnetic chalcogenide, pnictide or intermetallic compound of V, Cr, Fe, Co or Ni that is really a metal, or make a real gap far too wide: in one of our tests three times the measured one.", "The onsets share the error of HSE06's gap. In our tests on 44 magnetic insulators of 3d metals, HSE06 missed the measured gap, mostly an edge of absorption, by 0.7 eV on average, and was usually too wide.", "The remaining notes are on the crystal's structure and ground state.", "Without a U, the gap in r²SCAN+rVV10 of a compound with moments on an open d shell can be several times too narrow.", "r²SCAN+rVV10 can choose the wrong magnetic order, or give one to a crystal that really has none."], "values": {"refractive_index_at_long_wavelengths": 2.2, "electronic_permittivity": 4.83, "refractive_index_at_589_nm": 2.32, "refractive_index_at_589_nm_by_polarisation": {"at 16° from a": 2.14, "at 36° from c": 2.39, "along b": 2.42}, "birefringence_at_long_wavelengths": 0.223, "birefringence_at_589_nm": 0.284, "abbe_number": null, "onset_of_direct_absorption_at_1_per_μm_eV": 2.61, "onset_above_band_gap_eV": 0.12, "onset_of_direct_absorption_at_10_per_μm_eV": 3.58, "direct_absorption_at_589_nm_per_μm": 0, "efficiency_of_an_ideal_solar_cell_0.5_μm_thick_by_direct_absorption_percent": 9.2}, "structure": {"cell": {"a": 14.263, "b": 10.22, "c": 8.447, "beta": 109.52}, "sites": [["K", "8j", 0.1695, 0.2236, 0.6657], ["Cr", "4g", 0, 0.3221, 0], ["P", "4i", 0.0593, 0, 0.9409], ["P", "4i", 0.3916, 0, 0.6875], ["S", "4i", 0.0064, 0, 0.6925], ["S", "4i", 0.2658, 0, 0.4927], ["S", "4i", 0.3748, 0, 0.9286], ["S", "8j", 0.03, 0.3309, 0.2967], ["S", "8j", 0.136, 0.1676, 0.0387]], "relaxed_in": "r²SCAN+rVV10", "starting_structure": "a guess, made by putting other elements into another crystal's structure, and relaxing or resizing it with learned potentials"}, "ground_state": {"method": "r²SCAN+rVV10", "program": "dft", "energy_above_hull_meV_per_atom": 0, "magnetic_order": "antiferromagnetic"}, "notes_on_the_results": {"notes": ["Every transition is moved up by 0.82 eV, which makes the least direct gap 2.52 eV, as in HSE06. The band gap in HSE06 is 2.49 eV, and without phonons nothing is absorbed between the two.", "The transition across r²SCAN+rVV10's least direct gap is forbidden or nearly so: its Kane energy 2|p|²/m is under 0.01 eV. The first transition at that point whose mean Kane energy is 1 eV or more lies 1.87 eV higher.", "Some polarisation reaches 1 per μm at 2.54 eV, and at 2.92 eV all of them do, a spread of 0.38 eV. The first polarisation lies at 4° from b and the last at 36° from c, 67° apart. In between, the strongest absorption falls back to 1.9 per μm, at 2.81 eV.", "Up to 10 eV, the mean ε₂, smoothed by 0.1 eV, has peaks of 5.5 at 6.5 eV, 5.5 at 8.2 eV and 6.3 at 9.6 eV.", "The mean index rises by 0.1407 from 656 to 486 nm, for an Abbe number of 9.4, which doesn't count, since the crystal absorbs at or near those wavelengths.", "Sunlight (AM1.5G) offers 6.4 mA/cm² above the band gap of 2.49 eV, of which a film 500 nm thick on a mirror, with no reflection at its front, absorbs 4.6. With only the radiative loss of a perfect absorber with that gap, a film's efficiency would be 9.2%."]}, "run_times": {"this_property": ["HSE06 single point with band energies (48 atoms, 4 k-points, bands at 8 k-points, spin-polarised): 2.5 min on 32 vCPUs (Intel Xeon).", "r²SCAN+rVV10 single point with independent-particle optics (48 atoms, 36 k-points, 400 bands, k·p interpolation between the k-points, spin-polarised): 4.0 min on 16 vCPUs (AMD EPYC).", "r²SCAN+rVV10 single point with independent-particle optics (48 atoms, 36 k-points, 1 k-point for the optics, 101 empty bands, spin-polarised): 2.0 min on 16 vCPUs (AMD EPYC).", "Together these used 2.9 vCPU-hours."]}}